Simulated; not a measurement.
{"formula": "La5AuZn2", "space_group": "I4/mcm", "property": "relaxed structure and formation energy", "method": {"name": "r²SCAN", "program": "our DFT code", "known_error": "On alloys and other crystals with few anions or none in our tests, it missed measured formation enthalpies by 0.05 eV per atom and volumes by 1.5% on average. Its competing phases and elements may have used any of our builds. Put on one zero, their energies agreed within 0.13 meV per atom in nine of ten, but about one magnetic run in fifty ended in another state."}, "notes": ["The values with spin–orbit coupling rest on a further run, with no atom moved and the spins started along c. All the others leave it out. In our tests on six compounds, our DFT code and VASP differed by 0.01 eV per atom on average in the coupling's effect on the formation energy.", "The hull is built from a list of measured and predicted phases of these elements, in the same method. Most of those were relaxed by a learned potential and then loosely by DFT, which in a few left the potential's cell as it was.", "In our tests the cohesive energies of 22 transition metals missed by 0.4 eV per atom on average, and a compound carries its elements' errors in proportion.", "The states at the Fermi level are averaged over about 0.1 eV.", "A label such as La1 counts that element's sites, in the structure's order.", "The formation energy is relative to double hcp La, fcc Au and hcp Zn.", "Our list of phases has no other structure of this formula, so none was compared."], "caution": "Some of these results are doubtful; see the notes after them.", "structure": {"cell": {"a": 7.642, "c": 16.189}, "sites": [["La", "4c", 0, 0, 0], ["La", "16l", 0.1724, 0.6724, 0.1514], ["Au", "4a", 0, 0, 0.25], ["Zn", "8h", 0.3844, 0.8844, 0]], "relaxed_in": "r²SCAN", "before_relaxation": {"source": "a calculated one from the Alexandria database", "space_group": "I4/mcm", "cell": {"a": 7.65, "c": 16.208}, "sites": [["La", "4c", 0, 0, 0], ["La", "16l", 0.1715, 0.6715, 0.1507], ["Au", "4a", 0, 0, 0.25], ["Zn", "8h", 0.3821, 0.8821, 0]]}}, "values": {"formation_energy_eV_per_atom": -0.368, "energy_above_hull_meV_per_atom": 42, "cohesive_energy_eV_per_atom": 3.62, "band_gap_eV": 0.0, "states_at_fermi_level_per_eV_per_atom": 1.07, "unenhanced_sommerfeld_coefficient_mJ_per_K2_per_mol_of_atoms": 2.53, "density_g_per_cm3": 7.18, "volume_Å3_per_atom": 29.55, "magnetic_order": "antiferromagnetic", "kind_of_order_is_decided_in_this_method": true, "net_moment_μB_per_formula_unit": 0.0, "formation_energy_with_spin_orbit_eV_per_atom": -0.379, "band_gap_with_spin_orbit_eV": 0.0, "states_at_fermi_level_with_spin_orbit_per_eV_per_atom": 1.07, "dimensions_of_bonding": 3, "is_polar": false, "nearest_neighbours_Å": {"Zn–Zn": 2.5, "La–Zn": 3.07, "La–Au": 3.25}, "neighbours": {"La1": "4 Zn at 3.07 Å, 8 La at 3.74 Å and 2 Au at 4.05 Å", "La2": "2 Au at 3.25 Å, 3 Zn (2 at 3.32 and 1 at 3.35 Å) and 10 La at 3.61 to 4.14 Å", "Au": "10 La (8 at 3.25 and 2 at 4.05 Å)", "Zn": "1 Zn at 2.50 Å and 8 La (2 at 3.07, 4 at 3.32 and 2 at 3.35 Å)"}, "lowest_mixture_of_other_formulas": [{"formula": "La2Au", "space_group": "Pnma", "share_of_atoms": 0.375, "formation_energy_eV_per_atom": -0.632, "structure_is_from": "the Materials Project"}, {"formula": "La2Zn", "space_group": "I4/mmm", "share_of_atoms": 0.375, "formation_energy_eV_per_atom": -0.242, "structure_is_by_analogy": true}, {"formula": "LaZn", "space_group": "Pm-3m", "share_of_atoms": 0.25, "formation_energy_eV_per_atom": -0.329, "structure_is_from": "the Materials Project"}], "energy_above_that_mixture_meV_per_atom": 42}, "notes_on_the_results": {"notes": ["DFT reaches this structure both by itself and after a learned potential has taken the relaxation's first steps. No distortion of lower symmetry was looked for, except any that an order of spins or orbitals brings, so the crystal may be unstable against one.", "DFT often gives a metal weak moments that the real one lacks, so this one's may not be real."]}, "run_times": {"relaxation_and_ground_state": ["The learned potential PET-MAD, first guess at the structure, which DFT may not use (16 atoms): 17 s on 4 vCPUs (AMD EPYC).", "Our DFT code, r²SCAN single point, 6 runs (16 atoms): from 15 s (75 k-points, light settings) to 77 s (75 k-points, spin-polarised, light settings) on 4 vCPUs, summing to 5.5 min.", "Our DFT code, r²SCAN single point, 5 runs (16 atoms, spin-polarised): from 30 s (75 k-points, light settings) to 72 s (200 k-points) on 16 vCPUs, summing to 3.9 min.", "Our DFT code, r²SCAN relaxation, 3 runs (16 atoms, spin-polarised): from 64 s (5×5×5 k-mesh, 9 steps) to 1.8 min (200 k-points, 5 steps) on 16 vCPUs, summing to 4.0 min.", "Our DFT code, r²SCAN relaxation (16 atoms, 32 k-points, 3 steps): 21 s on 4 vCPUs (Intel Xeon).", "Our DFT code, r²SCAN single point with band energies (16 atoms, 200 k-points, bands at 61 k-points, spin-polarised): 1.7 min on 16 vCPUs (AMD EPYC).", "Our DFT code, r²SCAN single point with density of states (16 atoms, 75 k-points, 600-point k-mesh for the density of states, spin-polarised): 57 s on 16 vCPUs (AMD EPYC).", "Our DFT code, r²SCAN+SOC single point with density of states (16 atoms, 75 k-points, 600-point k-mesh for the density of states): 2.6 min on 16 vCPUs (AMD EPYC).", "Together these used 3.9 vCPU-hours."]}}